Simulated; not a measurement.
{"formula": "KGaSnSe4", "space_group": "I222", "property": "cell", "units": {"volume": "Å³ per atom", "a": "Å", "b": "Å", "c": "Å"}, "notes": ["A calculated cell leaves out zero-point and thermal expansion, unless its method names them.", "The real crystal is tetragonal, of the TlSe type, with Ga and Sn mixed on one site and half its K sites empty. This is an ordered model of it, in I222.", "A method without structure_from relaxed the crystal itself. Its time sums all of its runs on this crystal, with any search of magnetic orders. A method with structure_from starts from that ground state, whose runs its time leaves out, and so does one with relaxed_again_from, which then relaxes the crystal by its own method. Runs on elements and free atoms, which many crystals share, are mostly left out too. Machines differ, so like runs' times can differ severalfold. K-points are counted before symmetry."], "calculated": {"the local density approximation": [{"method": "LDA", "program": "our DFT code", "values": {"volume": 28.27, "a": 6.339, "b": 7.899, "c": 7.904}, "vCPU_hours": 0.064, "longest_run": "Our DFT code, LDA single point with band energies (7 atoms, 45 k-points, bands at 51 k-points): 11 s on 4 vCPUs (AMD EPYC)"}], "GGAs": [{"method": "AM05", "program": "VASP 6.6.1", "values": {"volume": 32.8, "a": 6.446, "b": 8.459, "c": 8.422}}, {"method": "BLYP", "program": "our DFT code", "values": {"volume": 37.61, "a": 6.684, "b": 8.938, "c": 8.814}, "vCPU_hours": 0.087, "longest_run": "Our DFT code, BLYP relaxation (7 atoms, 192 k-points, 4 steps): 20 s on 4 vCPUs (AMD EPYC)"}, {"method": "PBE", "program": "VASP 6.6.1", "values": {"volume": 33.88, "a": 6.532, "b": 8.542, "c": 8.501}}, {"method": "PBE", "program": "our DFT code", "values": {"volume": 33.79, "a": 6.525, "b": 8.538, "c": 8.492}, "vCPU_hours": 0.063, "longest_run": "Our DFT code, PBE single point with band energies (7 atoms, 45 k-points, bands at 51 k-points): 12 s on 4 vCPUs (AMD EPYC)"}, {"method": "PBEsol", "program": "our DFT code", "values": {"volume": 30.42, "a": 6.41, "b": 8.157, "c": 8.147}, "vCPU_hours": 0.062, "longest_run": "Our DFT code, PBEsol single point with band energies (7 atoms, 45 k-points, bands at 51 k-points): 12 s on 4 vCPUs (AMD EPYC)"}, {"method": "PBEsol", "program": "VASP 6.6.1", "values": {"volume": 30.46, "a": 6.417, "b": 8.159, "c": 8.146}}, {"method": "revPBE", "program": "our DFT code", "values": {"volume": 37.65, "a": 6.595, "b": 8.979, "c": 8.902}, "vCPU_hours": 0.087, "longest_run": "Our DFT code, revPBE relaxation (7 atoms, 45 k-points, 7 steps): 16 s on 4 vCPUs (AMD EPYC)"}, {"method": "RPBE", "program": "our DFT code", "values": {"volume": 38.41, "a": 6.616, "b": 9.06, "c": 8.972}, "vCPU_hours": 0.077, "longest_run": "Our DFT code, RPBE relaxation (7 atoms, 32 k-points, 6 steps): 12 s on 4 vCPUs (AMD EPYC)"}], "GGAs with dispersion forces": [{"method": "BEEF-vdW", "program": "VASP 6.6.1", "values": {"volume": 34.13, "a": 6.574, "b": 8.53, "c": 8.521}}, {"method": "optB86b-vdW", "program": "VASP 6.6.1", "values": {"volume": 30.53, "a": 6.476, "b": 8.118, "c": 8.131}}, {"method": "optB88-vdW", "program": "VASP 6.6.1", "values": {"volume": 31.06, "a": 6.52, "b": 8.161, "c": 8.173}}, {"method": "PBE+D3", "program": "our DFT code", "values": {"volume": 30.12, "a": 6.436, "b": 8.095, "c": 8.093}, "vCPU_hours": 0.068, "longest_run": "Our DFT code, PBE+D3 single point with band energies (7 atoms, 45 k-points, bands at 51 k-points): 12 s on 4 vCPUs (AMD EPYC)"}, {"method": "rev-vdW-DF2", "program": "VASP 6.6.1", "values": {"volume": 30.76, "a": 6.486, "b": 8.145, "c": 8.151}}, {"method": "revPBE+D3", "program": "our DFT code", "values": {"volume": 29.5, "a": 6.414, "b": 8.022, "c": 8.027}, "vCPU_hours": 0.072, "longest_run": "Our DFT code, revPBE+D3 relaxation (7 atoms, 45 k-points, 6 steps): 13 s on 4 vCPUs (AMD EPYC)"}, {"method": "rVV10", "program": "VASP 6.6.1", "values": {"volume": 31.31, "a": 6.554, "b": 8.179, "c": 8.175}}, {"method": "vdW-DF-cx", "program": "VASP 6.6.1", "values": {"volume": 30.29, "a": 6.442, "b": 8.11, "c": 8.115}}, {"method": "vdW-DF2", "program": "VASP 6.6.1", "values": {"volume": 34.4, "a": 6.732, "b": 8.462, "c": 8.454}}, {"method": "vdW-DF3-opt2", "program": "VASP 6.6.1", "values": {"volume": 30.29, "a": 6.471, "b": 8.094, "c": 8.095}}], "meta-GGAs": [{"method": "LAK", "program": "VASP 6.6.1", "values": {"volume": 32.36, "a": 6.546, "b": 8.338, "c": 8.3}}, {"method": "MS2", "program": "VASP 6.6.1", "values": {"volume": 31.78, "a": 6.473, "b": 8.298, "c": 8.283}}, {"method": "r²SCAN", "program": "our DFT code", "values": {"volume": 31.82, "a": 6.467, "b": 8.302, "c": 8.297}, "vCPU_hours": 0.08, "longest_run": "Our DFT code, r²SCAN relaxation (7 atoms, 45 k-points, 5 steps): 14 s on 4 vCPUs (AMD EPYC)"}, {"method": "r²SCAN", "program": "VASP 6.6.1", "values": {"volume": 31.87, "a": 6.467, "b": 8.315, "c": 8.296}}, {"method": "r²SCAN", "program": "ABINIT 10.8.3", "values": {"volume": 31.89, "a": 6.465, "b": 8.318, "c": 8.302}}, {"method": "r²SCAN+D3", "program": "our DFT code", "values": {"volume": 30.41, "a": 6.433, "b": 8.133, "c": 8.136}, "vCPU_hours": 0.078, "longest_run": "Our DFT code, r²SCAN+D3 relaxation (7 atoms, 45 k-points, 6 steps): 16 s on 4 vCPUs (AMD EPYC)"}, {"method": "r²SCAN+D4", "program": "our DFT code", "values": {"volume": 30.96, "a": 6.44, "b": 8.205, "c": 8.202}, "vCPU_hours": 0.074, "longest_run": "Our DFT code, r²SCAN+D4 single point (7 atoms, 45 k-points, spin-polarised): 14 s on 4 vCPUs (AMD EPYC)"}, {"method": "r²SCAN+rVV10", "program": "our DFT code", "values": {"volume": 30.31, "a": 6.434, "b": 8.118, "c": 8.126}, "vCPU_hours": 0.083, "longest_run": "Our DFT code, r²SCAN+rVV10 relaxation (7 atoms, 45 k-points, 6 steps): 17 s on 4 vCPUs (AMD EPYC)"}, {"method": "SCAN", "program": "VASP 6.6.1", "values": {"volume": 31.36, "a": 6.45, "b": 8.254, "c": 8.247}}], "hybrid functionals": [{"method": "B3LYP", "program": "our DFT code", "values": {"volume": 35.78, "a": 6.593, "b": 8.804, "c": 8.63}, "vCPU_hours": 0.49, "longest_run": "Our DFT code, B3LYP relaxation (7 atoms, 3×3×3 k-mesh, 5 steps): 55 s on 16 vCPUs (Intel Xeon)"}, {"method": "HSE06", "program": "our DFT code", "values": {"volume": 33.1, "a": 6.483, "b": 8.488, "c": 8.42}, "vCPU_hours": 0.39, "longest_run": "Our DFT code, HSE06 relaxation (7 atoms, 3×3×3 k-mesh, 5 steps): 29 s on 16 vCPUs (Intel Xeon)"}, {"method": "HSE06", "program": "VASP 6.6.1", "values": {"volume": 32.99, "a": 6.47, "b": 8.476, "c": 8.421}}, {"method": "HSE06+D3", "program": "our DFT code", "values": {"volume": 28.9, "a": 6.379, "b": 7.963, "c": 7.966}, "vCPU_hours": 0.4, "longest_run": "Our DFT code, HSE06+D3 relaxation (7 atoms, 3×3×3 k-mesh, 5 steps): 51 s on 16 vCPUs (AMD EPYC)"}, {"method": "HSEsol", "program": "our DFT code", "values": {"volume": 30.82, "a": 6.404, "b": 8.216, "c": 8.199}, "vCPU_hours": 1.1, "longest_run": "Our DFT code, HSEsol relaxation (7 atoms, 3×3×3 k-mesh, 5 steps): 2.2 min on 16 vCPUs (AMD EPYC)"}, {"method": "PBE0", "program": "our DFT code", "values": {"volume": 32.94, "a": 6.478, "b": 8.469, "c": 8.406}, "vCPU_hours": 0.48, "longest_run": "Our DFT code, PBE0 relaxation (7 atoms, 3×3×3 k-mesh, 5 steps): 58 s on 16 vCPUs (Intel Xeon)"}, {"method": "r²SCAN0", "program": "our DFT code", "values": {"volume": 31.69, "a": 6.436, "b": 8.31, "c": 8.295}, "vCPU_hours": 0.34, "longest_run": "Our DFT code, r²SCAN0 single point with band energies (7 atoms, 45 k-points, bands at 5 k-points): 29 s on 16 vCPUs (AMD EPYC)"}, {"method": "r²SCANh", "program": "our DFT code", "values": {"volume": 31.79, "a": 6.454, "b": 8.324, "c": 8.286}, "vCPU_hours": 0.39, "longest_run": "Our DFT code, r²SCANh single point with band energies (7 atoms, 45 k-points, bands at 5 k-points): 35 s on 16 vCPUs (Intel Xeon)"}]}, "without_a_value": [{"methods": ["revTPSS in VASP"], "why": "Our set-up doesn't run it."}, {"methods": ["r²SCAN-L in VASP"], "why": "Our set-up doesn't run it."}, {"methods": ["OFR2 in VASP"], "why": "Our set-up doesn't run it."}], "notes_on_the_results": {"notes": ["The starting structure is a guess, made by ordering the partly filled sites of an entry of the Crystallography Open Database, with 7 atoms in the primitive cell."]}}